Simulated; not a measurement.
{"formula": "CaSO4", "space_group": "Pmn2_1", "property": "Bader charges", "method": {"name": "r²SCAN, with Bader's analysis of the density", "program": "our DFT code", "known_error": "In our tests on over 100 crystals, our DFT code's and VASP's mean charges of an element differed by 0.01 e in the median, and by about 0.3 e at most, in perchlorates, where our DFT code's match a calculation with all the electrons."}, "notes": ["A Bader charge is not an oxidation state: in a salt it's usually smaller, and in an alloy it also counts how the atoms share the space.", "Our own script averages the atoms' charges, and gives any maximum of the density on a bond between two like atoms of a non-metal or metalloid to those atoms.", "The remaining notes are on the crystal's structure and ground state.", "The gap in r²SCAN is typically 20 to 30% too narrow, by our tests."], "structure": {"cell": {"a": 6.894, "b": 4.741, "c": 4.696}, "sites": [["Ca", "2a", 0, 0.1476, 0], ["S", "2a", 0, 0.6612, 0.5044], ["O", "2a", 0, 0.3568, 0.4405], ["O", "2a", 0, 0.6868, 0.8191], ["O", "4b", 0.1722, 0.8024, 0.3809]], "relaxed_in": "r²SCAN", "starting_structure": "a calculated one from the Open Quantum Materials Database"}, "values": {"mean_charges_e": {"Ca": 1.7, "S": 4.09, "O": -1.45}, "mean_basin_volumes_Å3": {"Ca": 12.2, "S": 3.4, "O": 15.3}}, "ground_state": {"method": "r²SCAN", "program": "our DFT code", "energy_above_hull_meV_per_atom": 31, "magnetic_order": "none"}, "notes_on_the_results": {"notes": ["The remaining notes are on the crystal's structure and ground state.", "The crystal lies 31 meV per atom above another structure of this formula, a measured one (COD 9017811) in space group Cmcm."]}, "run_times": {"this_property": ["Our DFT code, r²SCAN single point with Bader charges (12 atoms, 240 k-points): 19 s on 4 vCPUs (AMD EPYC)."]}}